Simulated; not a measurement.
{"formula": "Na3Sr2PdO6", "space_group": "C2/m", "property": "Bader charges", "method": {"name": "r²SCAN, with Bader's analysis of the density", "program": "our DFT code", "known_error": "In our tests on over 100 crystals, our DFT code's and VASP's mean charges of an element differed by 0.01 e in the median, and by about 0.3 e at most, in perchlorates, where our DFT code's match a calculation with all the electrons."}, "notes": ["A Bader charge is not an oxidation state: in a salt it's usually smaller, and in an alloy it also counts how the atoms share the space.", "Our own script averages the atoms' charges, and gives any maximum of the density on a bond between two like atoms of a non-metal or metalloid to those atoms.", "Electrons between the atoms, as in an electride, count as an atom's unless the density has a maximum there.", "The remaining notes are on the crystal's structure and ground state.", "Without a U, r²SCAN can turn an insulating oxide or halide with moments into a metal.", "r²SCAN can give a metal moments that are too large, or that the real one lacks, and can choose the wrong order."], "values": {"mean_charges_e": {"Na": 0.86, "Sr": 1.56, "Pd": 1.51, "O": -1.2}, "mean_basin_volumes_Å3": {"Na": 8.7, "Sr": 16.5, "Pd": 11.2, "O": 16.2}}, "structure": {"cell": {"a": 5.912, "b": 10.399, "c": 5.781, "beta": 109.28}, "sites": [["Na", "2a", 0, 0, 0], ["Na", "4g", 0, 0.3556, 0], ["Sr", "4h", 0, 0.1689, 0.5], ["Pd", "2d", 0, 0.5, 0.5], ["O", "4i", 0.285, 0, 0.7081], ["O", "8j", 0.2101, 0.362, 0.7222]], "relaxed_in": "r²SCAN", "starting_structure": "a calculated one from the Alexandria database"}, "ground_state": {"method": "r²SCAN", "program": "our DFT code", "energy_above_hull_meV_per_atom": 85, "magnetic_order": "ferromagnetic"}, "notes_on_the_results": {"notes": ["The remaining notes are on the crystal's structure and ground state.", "The ground state's Fermi level lies about 0.2 eV below a gap of about 1.7 eV, with 1 hole between them for every 12 atoms."]}, "run_times": {"this_property": ["Our DFT code, r²SCAN single point with Bader charges (12 atoms, 640 k-points, spin-polarised): 42 s on 16 vCPUs (Intel Xeon)."]}}